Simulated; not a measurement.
{"conductor": "NiAl (CsCl type)", "space_group": "Pm-3m (221)", "shape": "a free-standing (111) film with both faces ending in Al", "atoms_in_the_bare_cut's_repeat": "Al7Ni6", "cover_on_the_upper_face": "N", "nominal_thickness_nm_at_r²SCAN's_lattice": 1.07, "series": ["The (111) films of NiAl (CsCl type) with both faces ending in Al, with N on the upper face", "Covers on the 1.07 nm (111) film of NiAl (CsCl type) with both faces ending in Al"], "about": "The ballistic conductance counts the channels that are open along the current, with the atoms at rest. It's the most that this perfect periodic structure could pass, with ideal contacts, and isn't a resistivity: a real line conducts far less once it's longer than a mean free path, and roughness can scatter its surface's states most.", "method": "Plane-wave PAW DFT in VASP, in r²SCAN, PBEsol and RPBE, at 450 eV, with the datasets N, Al and Ni, about 13 Å of vacuum and no dipole correction. The structure is r²SCAN's, and in PBEsol and RPBE it's scaled evenly to that method's own bulk volume, without being relaxed again. The self-consistent run, which gives the work function, has a Gaussian smearing of 0.06 eV, and k-points that span 60 Å or more. In its fixed potential we took the bands and their slopes at 1729 k-points in r²SCAN, on a mesh that is 3 times as fine near the Fermi level. Our own script then continued each level linearly across its cell of that mesh, found the chemical potential at 300 K, and averaged the number of open channels over the electrons' energies. The bulk's values are calculated likewise, along the same direction. The nominal thickness is that of a layer that holds the conductor's atoms at the bulk's mean volume for an atom. The adsorption energy is over the bare film and half of a molecule of N2, at 0 K and with no zero-point energy, so a negative one binds. 1 fΩ m² is 10⁻¹⁵ Ω m², and one quantum is 77.5 µS.", "structure_found_by": "It's a flat cut through the crystal. It keeps r²SCAN's bulk lattice along its plane, in the shortest repeat. PBEsol relaxed all its atoms, both as cut and from a shaken start with no symmetry. The shaken one ended no lower, to within 6 meV, so r²SCAN then relaxed the other. Longer repeats and other packings weren't searched, so it needn't be the lowest form, and a real film might reconstruct or break up. One N atom in each repeat was then set on the upper face at 6 places in turn, and the whole film was shaken and relaxed in PBEsol. Those ended up to 0.00 eV apart, and r²SCAN relaxed the lowest, in any symmetry that it nearly had and that cost it no energy. Other coverages, other orders and starts beneath the face weren't tried. The cover has one atom in each repeat of the bare film, or 7.1 per nm². It's perfectly ordered, so it changes the bands but scatters nothing. Its atoms lie 4.0 Å apart, in rows that are 3.5 Å apart and run at 60° to [10-1] and 30° to [1-21]. r²SCAN's relaxation has 0.1 eV of smearing, and k-points that span 40 Å or more. With those it also tried a start with parallel moments and one with mixed signs. No moment of 0.1 μB stayed that lowers the cell by 3 meV, so the final runs start with no spin.", "tests": "Our sums gave free electrons' exact conductance within 1% in one, two and three dimensions, but they can miscount at a node or a small gap, usually upwards, unless the mesh there is very fine. Several metals' bulk conductances are within about 1% of those that a second code, our DFT code, gave by another method, and CoSi's and CuAl2's within 3%. A finer mesh moved most tested bulks' by at most about 1%. In seven films, of Cu, Ru, Mo, NiAl, MoP, CoSi and NbAs, a cutoff of 600 eV, 5 Å more vacuum, denser k-points or a finer mesh for the bands moved r²SCAN's conductance by at most 1.1%, its excess energy by 0.4% and its work function by 0.03 eV (0.7%). ", "lab_check": "The conductance hasn't been checked against measurements. The work functions missed our check, on 24 clean faces of ten elements, in films of 1.5 nm or more, against Derry, Kern and Worth's recommended values (as arXiv:1902.07811 quotes them). On average r²SCAN's were 0.28 eV (5.9%) off, PBEsol's 0.20 eV (4.2%) and RPBE's 0.41 eV (8.7%), mostly too low, where our mark was 5%. Their changes between faces were 38 to 43% off, against a mark of 35%, though about 89% had the right sign.", "results": {"r²SCAN": {"ballistic_conductance_along": {"[10-1]": {"in_quanta_of_2e2_over_h_per_nm_of_width": 6.78, "per_area_of_the_cross_section_per_fOhm_m2": 0.489, "the_bulk's_per_fOhm_m2": 1.03, "over_the_bulk's": 0.476, "over_the_bare_film's": 0.69, "quanta_with_the_chemical_potential_shifted_by_eV": {"-0.2": 7.77, "-0.1": 7.52, "+0.1": 7.2, "+0.2": 6.89}, "conductivity_over_the_bulk's_if_all_states_had_one_lifetime": 0.258}, "[1-21]": {"in_quanta_of_2e2_over_h_per_nm_of_width": 8.41, "per_area_of_the_cross_section_per_fOhm_m2": 0.607, "the_bulk's_per_fOhm_m2": 1.05, "over_the_bulk's": 0.58, "over_the_bare_film's": 0.849, "quanta_with_the_chemical_potential_shifted_by_eV": {"-0.2": 9.4, "-0.1": 9.31, "+0.1": 7.85, "+0.2": 7.35}, "conductivity_over_the_bulk's_if_all_states_had_one_lifetime": 0.352}}, "density_of_states_at_the_chemical_potential_per_eV_and_atom_of_the_conductor": 0.438, "the_bulk's_density_of_states": 0.391, "mean_of_the_two_faces'_work_functions_eV": 4.37, "adsorption_energy_eV_per_atom": -0.22}, "PBEsol": {"lengths_scaled_by": 1.0003, "ballistic_conductance_along": {"[10-1]": {"in_quanta_of_2e2_over_h_per_nm_of_width": 7.0, "per_area_of_the_cross_section_per_fOhm_m2": 0.505, "the_bulk's_per_fOhm_m2": 1.03, "over_the_bulk's": 0.49, "over_the_bare_film's": 0.71, "quanta_with_the_chemical_potential_shifted_by_eV": {"-0.2": 8.08, "-0.1": 7.7, "+0.1": 7.34, "+0.2": 6.97}, "conductivity_over_the_bulk's_if_all_states_had_one_lifetime": 0.266}, "[1-21]": {"in_quanta_of_2e2_over_h_per_nm_of_width": 8.73, "per_area_of_the_cross_section_per_fOhm_m2": 0.629, "the_bulk's_per_fOhm_m2": 1.05, "over_the_bulk's": 0.6, "over_the_bare_film's": 0.88, "quanta_with_the_chemical_potential_shifted_by_eV": {"-0.2": 9.75, "-0.1": 9.59, "+0.1": 8.13, "+0.2": 7.52}, "conductivity_over_the_bulk's_if_all_states_had_one_lifetime": 0.364}}, "density_of_states_at_the_chemical_potential_per_eV_and_atom_of_the_conductor": 0.447, "the_bulk's_density_of_states": 0.401, "mean_of_the_two_faces'_work_functions_eV": 4.39, "adsorption_energy_eV_per_atom": -0.3}, "RPBE": {"lengths_scaled_by": 1.0186, "ballistic_conductance_along": {"[10-1]": {"in_quanta_of_2e2_over_h_per_nm_of_width": 6.9, "per_area_of_the_cross_section_per_fOhm_m2": 0.488, "the_bulk's_per_fOhm_m2": 0.997, "over_the_bulk's": 0.49, "over_the_bare_film's": 0.709, "quanta_with_the_chemical_potential_shifted_by_eV": {"-0.2": 7.86, "-0.1": 7.83, "+0.1": 7.2, "+0.2": 6.85}, "conductivity_over_the_bulk's_if_all_states_had_one_lifetime": 0.275}, "[1-21]": {"in_quanta_of_2e2_over_h_per_nm_of_width": 8.59, "per_area_of_the_cross_section_per_fOhm_m2": 0.609, "the_bulk's_per_fOhm_m2": 1.01, "over_the_bulk's": 0.6, "over_the_bare_film's": 0.874, "quanta_with_the_chemical_potential_shifted_by_eV": {"-0.2": 9.5, "-0.1": 9.82, "+0.1": 8.03, "+0.2": 7.44}, "conductivity_over_the_bulk's_if_all_states_had_one_lifetime": 0.369}}, "density_of_states_at_the_chemical_potential_per_eV_and_atom_of_the_conductor": 0.456, "the_bulk's_density_of_states": 0.425, "mean_of_the_two_faces'_work_functions_eV": 4.3, "adsorption_energy_eV_per_atom": 0.22}}, "agreement_on_the_conductance_per_area": {"[10-1]": {"range_across_methods_as_percent_of_their_mean": 3, "it_is": "below the bulk's in every method"}, "[1-21]": {"range_across_methods_as_percent_of_their_mean": 4, "it_is": "below the bulk's in every method"}}, "inside_the_film": {"about": "In r²SCAN. The shares of the conductance along [10-1] weigh each state by its projections on the atoms' spheres, which favour d orbitals.", "layers": 13, "spacings_of_the_top_layers_in_the_bulk_and_here_A": [[0.826, 1.07], [0.826, 0.472], [0.826, 0.978]], "the_cover": {"atoms_per_nm2": 7.1, "height_over_the_conductor's_highest_atom_A": 0.21, "bonds_within_1.25_times_its_shortest_A": {"Ni": [1.9], "Al": [2.01, 2.03, 2.03]}, "percent_of_the_conductance": 5.1}, "percent_of_the_conductance_by_layer_from_the_top": [["Al", 2.1], ["Ni", 16.1], ["Al", 1.1], ["Ni", 12.4], ["Al", 1.5], ["Ni", 14.2], ["Al", 1.4], ["Ni", 16.7], ["Al", 1.1], ["Ni", 14.5], ["Al", 1.5], ["Ni", 10.2], ["Al", 2.0]]}, "structure_in_r²SCAN": {"repeat_A": [[4.0469, 0.0, 0.0], [2.0234, 3.5047, 0.0]], "currents'_directions": {"[10-1]": [1.0, 0.0, 0.0], "[1-21]": [0.0, -1.0, 0.0]}, "atoms_A": [["Al", -0.084, 0.047, 7.581], ["Ni", 1.941, 1.215, 8.426], ["Al", 3.957, 2.387, 9.105], ["Ni", -0.099, 0.056, 10.016], ["Al", 1.927, 1.222, 10.855], ["Ni", 3.944, 2.394, 11.629], ["Al", -0.083, 0.046, 12.486], ["Ni", 1.962, 1.202, 13.387], ["Al", 3.976, 2.376, 14.086], ["Ni", -0.048, 0.026, 14.968], ["Al", 1.921, 1.226, 15.946], ["Ni", 3.884, 2.429, 16.418], ["Al", 0.011, -0.008, 17.488], ["N", 5.106, 1.723, 17.694]]}, "run_times": ["r²SCAN relaxation of a bulk crystal, in VASP, 4 runs (1 to 2 atoms): 11 to 28 s each on 16 vCPUs (AMD EPYC).", "r²SCAN bands of a bulk crystal, in VASP (2 atoms): 209 s on 16 vCPUs (AMD EPYC).", "PBEsol relaxation of a bulk crystal, in VASP, 4 runs (1 to 2 atoms): 6 to 8 s each on 16 vCPUs (AMD EPYC).", "PBEsol bands of a bulk crystal, in VASP (2 atoms): 84 s on 16 vCPUs (AMD EPYC).", "RPBE relaxation of a bulk crystal, in VASP, 4 runs (1 to 2 atoms): 6 to 10 s each on 16 vCPUs (AMD EPYC).", "RPBE bands of a bulk crystal, in VASP (2 atoms): 85 s on 16 vCPUs (AMD EPYC).", "PBEsol relaxation of a film, in VASP, 9 runs (13 to 14 atoms): 90 to 2,454 s each on 16 vCPUs (AMD EPYC, Intel Xeon).", "r²SCAN relaxation of a film, in VASP, 2 runs (13 to 14 atoms): 159 to 330 s each on 16 vCPUs (AMD EPYC, Intel Xeon).", "r²SCAN single point of a film, in VASP, 5 runs (13 to 14 atoms): 225 to 679 s each on 16 vCPUs (AMD EPYC, Intel Xeon).", "r²SCAN bands of a film, in VASP, 2 runs (13 to 14 atoms): 4,679 to 7,379 s each on 16 vCPUs (AMD EPYC).", "r²SCAN single point of a bulk crystal, in VASP, 2 runs (1 to 2 atoms): 20 to 50 s each on 16 vCPUs (AMD EPYC, Intel Xeon).", "PBEsol bands of a film, in VASP, 2 runs (13 to 14 atoms): 803 to 3,030 s each on 16 vCPUs (AMD EPYC).", "PBEsol single point of a bulk crystal, in VASP, 2 runs (1 to 2 atoms): 5 to 26 s each on 16 vCPUs (AMD EPYC, Intel Xeon).", "RPBE bands of a film, in VASP, 2 runs (13 to 14 atoms): 1,400 to 4,423 s each on 16 vCPUs (AMD EPYC).", "RPBE single point of a bulk crystal, in VASP, 2 runs (1 to 2 atoms): 25 to 37 s each on 16 vCPUs (AMD EPYC, Intel Xeon).", "PBEsol relaxation of a film, in VASP, which ended unfinished (14 atoms): 2,183 s on 16 vCPUs (AMD EPYC).", "r²SCAN relaxation of a molecule, in VASP, 2 runs (2 atoms): 21 to 35 s each on 16 vCPUs (AMD EPYC).", "r²SCAN single point of a molecule, in VASP (2 atoms): 20 s on 16 vCPUs (AMD EPYC).", "PBEsol single point of a film, in VASP (13 atoms): 79 s on 16 vCPUs (AMD EPYC).", "PBEsol relaxation of a molecule, in VASP, 2 runs (2 atoms): 8 to 25 s each on 16 vCPUs (AMD EPYC, Intel Xeon).", "PBEsol single point of a molecule, in VASP (2 atoms): 11 s on 16 vCPUs (AMD EPYC).", "RPBE single point of a film, in VASP (13 atoms): 101 s on 16 vCPUs (AMD EPYC).", "RPBE relaxation of a molecule, in VASP, 2 runs (2 atoms): 7 to 18 s each on 16 vCPUs (AMD EPYC, Intel Xeon).", "RPBE single point of a molecule, in VASP (2 atoms): 19 s on 16 vCPUs (AMD EPYC)."]}